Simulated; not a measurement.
{"formula": "AuHfN", "space_group": "I4/mmm", "property": "electric field gradients and quadrupole couplings", "method": {"name": "r²SCAN", "program": "dft", "known_error": "These runs use's own PAW data, which differ from the ground state's."}, "notes": ["The gradients are for atoms at rest. Vzz is the tensor's principal value of largest size. A coupling is the size of eQVzz/h, for the isotope's tabulated quadrupole moment Q (Stone, IAEA, INDC(NDS)-0833, 2021).", "Spin–orbit coupling is left out, which can move the gradients at and beside Au and Hf. In our tests it moved some heavy elements' by next to nothing, and Bi's in Bi₂Se₃ by over half."], "caution": "Some of these results are doubtful; see the notes after them.", "structure": {"cell": {"a": 3.866, "c": 12.982}, "sites": [["Au", "4c", 0, 0.5, 0], ["Hf", "4e", 0, 0, 0.1829], ["N", "4d", 0, 0.5, 0.25]], "relaxed_in": "r²SCAN", "starting_structure": "a calculated one from the Alexandria database"}, "values": {"sites": {"Au": {"Vzz_1e21_V_per_m2": 37.6, "asymmetry": 0.21, "Vzz_axis": "along c", "isotope": "197Au", "quadrupole_coupling_size_MHz": 497, "highest_NQR_line_MHz": 250}, "Hf": {"Vzz_1e21_V_per_m2": 23.0, "asymmetry": 0.0, "isotope": "177Hf", "quadrupole_coupling_size_MHz": 1871, "highest_NQR_line_MHz": 401}, "N": {"Vzz_1e21_V_per_m2": 0.87, "asymmetry": 0.0, "isotope": "14N", "quadrupole_coupling_size_MHz": 0.431, "highest_NQR_line_MHz": 0.323}}}, "ground_state": {"method": "r²SCAN", "program": "dft", "energy_above_hull_meV_per_atom": 56, "magnetic_order": "none"}, "notes_on_the_results": {"notes": ["By Löwdin's projections in the DFT code, Au's d orbitals hold 9.66 electrons, and dxy + dx²−y² − (dxz + dyz)/2 − dz² is −0.01, with z along the axis of Vzz. These counts move charge from anions to cations, so they compare only between sites with like neighbours, and to about 0.03 electron. A positive imbalance makes Vzz more positive, but uneven p orbitals, which aren't counted, often outweigh it.", "The gradient at Au is less sure than the known error says. Those of linear gold(I) were 11 to 38% too small, and those of square-planar gold(III) up to 1.9 mm/s off, most of all where the measured one is near zero.", "At Hf and N, a coarser mesh of k-points may change the gradient by up to a quarter, or by 0.04 × 10²¹ V/m² where it is small."]}, "run_times": {"this_property": ["r²SCAN single point with electric field gradients (6 atoms, 3,969 k-points): 47 s on 4 vCPUs (Intel Xeon).", "r²SCAN single point with electric field gradients on a coarser k-mesh as a check (6 atoms, 1,944 k-points): 18 s on 4 vCPUs (Intel Xeon).", "r²SCAN single point (6 atoms, 972 k-points): 24 s on 4 vCPUs (Intel Xeon).", "Together these used 5.9 vCPU-minutes."]}}